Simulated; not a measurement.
{"formula": "Cu2NiSn", "space_group": "Pmmn", "property": "band gap", "method": {"name": "HSE06, without phonons or spin–orbit coupling", "program": "dft", "known_error": "In our tests HSE06 closed several narrow gaps, of up to 0.3 eV, and an optical one of 0.75 eV. A zero can also be false where the real crystal has a lower symmetry."}, "structure": {"origin_choice": 2, "cell": {"a": 4.292, "b": 5.239, "c": 4.768}, "sites": [["Cu", "4e", 0.25, 0.0011, 0.1451], ["Ni", "2a", 0.25, 0.25, 0.6673], ["Sn", "2b", 0.25, 0.75, 0.6472]], "relaxed_in": "r²SCAN", "starting_structure": "a calculated one from the Open Quantum Materials Database"}, "values": {"band_gap_eV": 0.0, "band_gap_with_spin_orbit_eV": null}, "ground_state": {"method": "r²SCAN", "program": "dft", "energy_above_hull_meV_per_atom": 88, "band_gap_eV": 0.0, "band_gap_with_spin_orbit_eV": 0.0, "magnetic_order": "none"}, "notes_on_the_results": {"notes": ["HSE06 with spin–orbit coupling wasn't run, since so plain a metal would have no gap with it either."]}, "run_times": {"this_property": ["HSE06 single point with band energies (8 atoms, 180 k-points, bands at 7 k-points): 28 s on 16 vCPUs (AMD EPYC)."]}}